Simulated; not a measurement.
{"formula": "BaMg2Tl2", "space_group": "I4/mmm", "property": "plasma frequency and Fermi velocity", "method": {"name": "r²SCAN", "program": "The DFT code and BoltzTraP2 26.3.1", "known_error": "In our tests on 28 metals, its plasma frequencies missed the measured ones by 13% in the median and were mostly too high, most of all in the magnets Fe and FeSn, at 1.7 and 2.6 times the measured."}, "notes": ["BoltzTraP2 interpolated the bands from 338 irreducible k-points. The sums over the Fermi surface are at 300 K, without spin–orbit coupling. The plasma frequency is Drude's, unscreened. All electrons are taken to have one mean free path λ, which isn't calculated. Correlations that make electrons heavier are left out."], "structure": {"cell": {"a": 4.89, "c": 12.623}, "sites": [["Ba", "2a", 0, 0, 0], ["Mg", "4d", 0, 0.5, 0.25], ["Tl", "4e", 0, 0, 0.3806]], "relaxed_in": "r²SCAN", "starting_structure": "a calculated one from the Open Quantum Materials Database"}, "values": {"plasma_frequency_eV": 4.46, "rms_fermi_velocity_1e5_m_per_s": 7.29, "resistivity_times_mean_free_path_1e-16_ohm_m2": 18.7, "lowest_plasma_frequency_eV": 4.3, "highest_plasma_frequency_eV": 4.76, "resistivity_times_mean_free_path_along_best_axis_1e-16_ohm_m2": 17.8, "resistivity_times_mean_free_path_along_worst_axis_1e-16_ohm_m2": 19.2}, "ground_state": {"method": "r²SCAN", "program": "dft", "energy_above_hull_meV_per_atom": 0, "magnetic_order": "none"}, "notes_on_the_results": {"notes": ["The plasma frequency is 4.30 eV in the ab plane and 4.76 along c, with a root mean square of 4.46. On their own k-mesh, these sums have 0.43 states per eV and atom at the Fermi level.", "The resistivity times λ is 19.2 × 10⁻¹⁶ Ω m² in the ab plane and 17.8 along c, with a harmonic mean of 18.7."]}, "run_times": {"this_property": ["r²SCAN single point with band energies, 2 runs (5 atoms, 288 k-points): 5 s (bands at 60 k-points) and 7 s (bands at 153 k-points) on 4 vCPUs (AMD EPYC).", "r²SCAN single point with band energies, 3 runs (5 atoms, 288 k-points): from 7 s (bands at 338 k-points) to 8 s (bands at 320 k-points) on 16 vCPUs (Intel Xeon), summing to 22 s.", "BoltzTraP2, band interpolation and Boltzmann transport, 3 runs (5 atoms, 4 bands): from 7 s (60 irreducible k-points) to 10 s (338 irreducible k-points) on 4 vCPUs (AMD EPYC), summing to 25 s.", "Together these used 8.3 vCPU-minutes."]}}